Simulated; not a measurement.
{"formula": "YAl3N4", "space_group": "Cm", "property": "a dopant's or impurity's charge states, levels and formation energy", "of": {"defect": "Ba on Al's site", "site": ["Al", "2a", 0.2359, 0, 0.8852]}, "series": ["Guests on Al's site in YAl3N4 (Cm)", "Ba on Al's site in different crystals"], "results": {"r²SCAN": {"method": {"name": "r²SCAN supercell at one k-point, searched from several starting structures in PBEsol, corrected for its size, and set against HSE06's band edges, with the energies of the states that are stable or nearly so from a larger supercell of 144 atoms", "program": "VASP 6.6.1 for the supercells and the alignment of the band edges, and our DFT code for the host's permittivities, gap in HSE06 and competing phases, with our own scripts for the search, the relaxations and the size correction", "known_error": "As it's run here, 23 levels of single acceptors were 0.20 eV from measured ones on average, or 48% of their mean depth, and mostly too deep. It gave no value for 1 more, which may be the harder ones. The tests of the method as it's run here weren't blind: the calculation, and our rules for which values count, were refined after results on those cases had been seen, though nothing was fitted to them. With earlier builds and no larger supercell, a blind test missed our pass mark on 15 acceptors, whose depths were 0.20 eV from measured ones on average (75% of the mean depth), and mostly too large. Localised holes have come out as much as 0.8 eV too deep, which for Zn in Ga₂O₃ was 108% of the measured depth. Formation energies were checked only for 8 interstitial 3d metals in Si, and were 0.43 eV (16%) from measured ones on average, and mostly too low.", "formation_energies": "They are VASP's, all lowered by 0.01 eV, which is our DFT code's difference from it on single points at a charge of −1, each with its own elements. That is because VASP's PAW files here are lighter."}, "values": {"host_band_gap_in_HSE06_eV": 3.71, "stable_charges": [0, -1], "further_charges_may_be_stable": true, "transition_levels": [{"charges": "0/-1", "rests_on": "the carrier's orbital in the distorted cell without it, which avoids self-interaction", "above_valence_band_eV": 0.69, "below_conduction_band_eV": 3.02, "kind": "hole localised at the defect"}], "formation_energy_with_fermi_level_at_valence_band_top_eV": {"0": 2.33, "-1": 3.02}, "formation_energy_with_fermi_level_in_mid_gap_eV": 1.17, "growth_for_these_energies": {"favours_the_defect": "most", "chemical_potentials_from_elements_at_0_K_eV": {"Ba": -0.48, "Al": -2.23}, "in_equilibrium_with": ["the phases into which the crystal would decompose, in its place", "N₂ gas at 1000 K and 1 bar", "solid Ba₃Al₂N₄ from the Materials Project", "solid AlN from the Materials Project"]}, "unpaired_electrons": {"0": 1, "-1": 0}, "capture_of_a_carrier": {"charge_before": 0, "captures": "electron", "zero_phonon_line_eV": 3.02, "relaxation_energy_eV": 0.63, "mean_phonon_energy_meV": 63, "huang_rhys_factor": 9.9, "classical_barrier_to_nonradiative_capture_eV": 2.27, "emission_peak_if_radiative_eV": 2.39, "emission_width_at_300_K_eV": 0.51}}, "bader_charges": {"method": "Bader's partition of r²SCAN's density in our DFT code, on VASP's structures and spins, in units of e. They are usually much smaller than formal charges.", "by_the_cell's_charge": {"−1": {"guest": 1.3, "atom_that_it_replaces": 2.47, "nearest_neighbours": [{"element": "N", "count": 4, "mean_charge": -2.29, "in_the_perfect_crystal": -2.39}]}}}, "second_code": {"method": "Our DFT code repeated the stable states in r²SCAN as single points on VASP's structures and spins, with its own PAW files and its own energies of the elements. It then searched each for a lower electronic state, with the spin free and the atoms held. The structures, the band edges, any change in a larger supercell and any hydrogen-like estimate are taken from the first calculation, so those aren't checked. For a localised carrier only the closed shell at its structure was repeated, since its energy is taken from that.", "levels_above_valence_band": {"(0/−1)": {"VASP_eV": 0.69, "dft_eV": 0.68, "difference_as_percent_of_the_gap": -0.4}}, "formation_energy_from_the_elements_in_mid_gap": {"VASP_eV": 2.92, "dft_eV": 2.91, "difference_as_percent": -0.2}, "search_by_charge": {"−1": "It found no state more than 0.05 eV lower."}}}, "HSE06": {"method": {"name": "HSE06 supercell at one k-point, with the atoms relaxed from where r²SCAN left them after a search in PBEsol, and from its own state with a further hole, and corrected for its size, with r²SCAN's changes of energy in a larger supercell of 144 atoms", "program": "Our DFT code, after the semilocal runs in VASP 6.6.1, with our own scripts for the search, the relaxations and the size correction", "known_error": "As it's run here, 22 levels of single acceptors were 0.12 eV from measured ones on average, or 29% of their mean depth. It gave no value for 2 more, which may be the harder ones. The tests of the method as it's run here weren't blind: the calculation, and our rules for which values count, were refined after results on those cases had been seen, though nothing was fitted to them. It usually binds a localised hole less deeply than the study in r²SCAN does."}, "values": {"host_band_gap_eV": 3.73, "stable_charges": [1, 0, -1], "further_charges_may_be_stable": true, "transition_levels": [{"charges": "+1/0", "above_valence_band_eV": 0.37, "below_conduction_band_eV": 3.36}, {"charges": "0/-1", "above_valence_band_eV": 0.63, "below_conduction_band_eV": 3.1}], "capture_of_a_carrier": {"charge_before": 0, "captures": "electron", "zero_phonon_line_eV": 3.1, "relaxation_energy_eV": 0.79, "mean_phonon_energy_meV": 63, "huang_rhys_factor": 12.5, "classical_barrier_to_nonradiative_capture_eV": 1.7, "emission_peak_if_radiative_eV": 2.32, "emission_width_at_300_K_eV": 0.57}}}, "DD-RSH-CAM": {"method": {"name": "DD-RSH-CAM supercell at one k-point, with the atoms relaxed from where r²SCAN left them after a search in PBEsol, and from its own state with a further hole, and corrected for its size, with r²SCAN's changes of energy in a larger supercell of 144 atoms", "program": "Our DFT code, after the semilocal runs in VASP 6.6.1, with our own scripts for the search, the relaxations and the size correction", "known_error": "As it's run here, 20 levels of single acceptors were 0.53 eV from measured ones on average, or 122% of their mean depth, and mostly too deep. We count that as a miss. It gave no value for 4 more, which may be the harder ones. The tests of the method as it's run here weren't blind: the calculation, and our rules for which values count, were refined after results on those cases had been seen, though nothing was fitted to them. Localised holes have come out over 1 eV too deep, which for Li in MgO is over 150% of the measured depth."}, "values": {"host_band_gap_eV": 4.26, "stable_charges": [1, 0, -1], "further_charges_may_be_stable": true, "transition_levels": [{"charges": "+1/0", "above_valence_band_eV": 0.91, "below_conduction_band_eV": 3.35}, {"charges": "0/-1", "above_valence_band_eV": 1.2, "below_conduction_band_eV": 3.05}], "capture_of_a_carrier": {"charge_before": 0, "captures": "electron", "zero_phonon_line_eV": 3.05, "relaxation_energy_eV": 0.85, "mean_phonon_energy_meV": 63, "huang_rhys_factor": 13.5, "classical_barrier_to_nonradiative_capture_eV": 1.42, "emission_peak_if_radiative_eV": 2.2, "emission_width_at_300_K_eV": 0.6}}}}, "agreement": "The functionals r²SCAN, HSE06 and DD-RSH-CAM agree that this defect can turn negative (an acceptor level), but not on whether it can also turn positive (a donor level): in r²SCAN it is stable at a charge of 0 and −1; in HSE06 and DD-RSH-CAM at +1, 0 and −1. A level counts here however deep it is, and needn't dope the crystal. Further charges may be stable in each. Of the levels that can be compared, (0/−1) differs most: r²SCAN, HSE06 and DD-RSH-CAM put it 19%, 17% and 28% of the way up their gaps, and differ by 11% of the gap. These results aren't independent: the hybrids start from r²SCAN's structures and spins, from each other's, or from their own with a further hole, and try no other charge, and r²SCAN takes HSE06's band edges. At a charge of +1 their spins differ, with a net moment of 0 μB in r²SCAN, 2 μB in HSE06 and 2 μB in DD-RSH-CAM.", "formation_energy_from_the_elements_in_mid_gap": {"about": "The guest comes from its element at 0 K, and any atom that it replaces returns to its own, so no compound limits their chemical potentials. The Fermi level is in the middle of HSE06's gap, and each method has its own lowest charge there. The elements have r²SCAN's structures and magnetic orders in each method, but for weak moments and moves worth under 0.05 eV, and any change that r²SCAN found in a larger supercell is added in each, unless the notes on HSE06 say otherwise. Unless it's noted otherwise, the r²SCAN and rev-vdW-DF2 values are VASP's, shifted by our DFT code's difference from it on single points in r²SCAN. The HSE06 value comes from the same code and supercells as its levels, with no dispersion forces. The rev-vdW-DF2 value comes from single points in VASP on r²SCAN's structures and spins, at each charge within 0.5 eV of the lowest in r²SCAN. HSE06's and rev-vdW-DF2's formation energies haven't been checked against measurements.", "r²SCAN": {"program": "VASP, shifted towards our DFT code", "charge": -1, "energy_eV": 2.91}, "HSE06": {"program": "our DFT code", "charge": -1, "energy_eV": 2.93, "by_charge_with_fermi_level_at_valence_band_top_eV": {"+1": 3.8, "0": 4.17, "−1": 4.8}}, "rev-vdW-DF2": {"program": "VASP, shifted towards our DFT code", "charge": -1, "energy_eV": 2.79}, "agreement": {"on_the_sign": "they agree", "spread_eV": 0.14, "spread_as_percent_of_the_mean_size": 5}}, "explaining_quantities": {"about": "These are for the first supercell, and the charges that came out stable, except those whose energy is only an estimate. Each functional relaxes from the last one's structure, and stops once it's predicted to gain under 8 meV more (16 in r²SCAN, after its first step), so distances may be a few hundredths of an Å off its own minimum, or still the last one's. One k-point can split bonds that should be equal, by as much as 6% for a soft centre in a narrow gap, and so a splitting of that size doesn't show a real distortion. A guest's move off its site may be false too. Orbitals are Kohn–Sham ones at the supercell's one k-point, which misses the band edges, and count from that functional's own valence-band top with no correction for the cell's charge, so they aren't transition levels. The nearest atoms needn't all be bonded.", "host_band_edges_on_r²SCAN's_structure_with_the_mean_potentials_aligned": {"r²SCAN": {"valence_band_top_eV": 0.0, "conduction_band_bottom_eV": 2.99}, "HSE06": {"valence_band_top_eV": -0.67, "conduction_band_bottom_eV": 3.04}}, "host_static_permittivity_in_r²SCAN_principal_values": [9.7, 9.8, 11.6], "r²SCAN": {"moments_and_shares": "within VASP's atomic spheres", "nearest_atoms_of_the_replaced_atom_Å": {"N": [1.91, 1.93, 1.93, 2.06]}, "by_charge": {"0": {"nearest_atoms_Å": {"N": [2.48, 2.49, 2.6, 2.67]}, "guest_off_its_site_Å": 0.17, "largest_move_of_a_host_atom_Å": 0.87, "percent_of_the_trapped_carrier_on_the_guest": 8}, "-1": {"nearest_atoms_Å": {"N": [2.5, 2.5, 2.62, 2.69]}, "guest_off_its_site_Å": 0.11, "largest_move_of_a_host_atom_Å": 0.87, "the_cell's_moment_μB": 0, "highest_filled_orbital": {"eV": 0.18, "percent_on_the_guest": 2}, "lowest_empty_orbital": {"eV": 3.7, "percent_on_the_guest": 2}}}}, "HSE06": {"moments_and_shares": "Hirshfeld's and Voronoi's, in our DFT code", "nearest_atoms_of_the_replaced_atom_Å": {"N": [1.91, 1.93, 1.93, 2.07]}, "by_charge": {"+1": {"nearest_atoms_Å": {"N": [2.46, 2.5, 2.61, 2.64]}, "guest_off_its_site_Å": 0.12, "largest_move_of_a_host_atom_Å": 0.82, "the_cell's_moment_μB": 2, "moment_on_the_guest_μB": 0.15, "highest_filled_orbital": {"eV": 0.07, "percent_on_the_guest": 0}, "lowest_empty_orbital": {"eV": 1.17, "percent_on_the_guest": 8}}, "0": {"nearest_atoms_Å": {"N": [2.48, 2.48, 2.61, 2.66]}, "guest_off_its_site_Å": 0.17, "largest_move_of_a_host_atom_Å": 0.86, "the_cell's_moment_μB": 1, "moment_on_the_guest_μB": 0.07, "highest_filled_orbital": {"eV": 0.14, "percent_on_the_guest": 4}, "lowest_empty_orbital": {"eV": 1.48, "percent_on_the_guest": 7}}, "-1": {"nearest_atoms_Å": {"N": [2.48, 2.48, 2.61, 2.66]}, "guest_off_its_site_Å": 0.11, "largest_move_of_a_host_atom_Å": 0.85, "the_cell's_moment_μB": 0, "highest_filled_orbital": {"eV": 0.21, "percent_on_the_guest": 3}, "lowest_empty_orbital": {"eV": 4.49, "percent_on_the_guest": 3}}}}, "DD-RSH-CAM": {"moments_and_shares": "Hirshfeld's and Voronoi's, in our DFT code", "nearest_atoms_of_the_replaced_atom_Å": {"N": [1.91, 1.93, 1.93, 2.07]}, "by_charge": {"+1": {"nearest_atoms_Å": {"N": [2.46, 2.5, 2.61, 2.64]}, "guest_off_its_site_Å": 0.11, "largest_move_of_a_host_atom_Å": 0.81, "the_cell's_moment_μB": 2, "moment_on_the_guest_μB": 0.15, "highest_filled_orbital": {"eV": 0.07, "percent_on_the_guest": 0}, "lowest_empty_orbital": {"eV": 2.21, "percent_on_the_guest": 9}}, "0": {"nearest_atoms_Å": {"N": [2.48, 2.48, 2.61, 2.65]}, "guest_off_its_site_Å": 0.17, "largest_move_of_a_host_atom_Å": 0.86, "the_cell's_moment_μB": 1, "moment_on_the_guest_μB": 0.07, "highest_filled_orbital": {"eV": 0.15, "percent_on_the_guest": 4}, "lowest_empty_orbital": {"eV": 2.55, "percent_on_the_guest": 8}}, "-1": {"nearest_atoms_Å": {"N": [2.48, 2.48, 2.62, 2.66]}, "guest_off_its_site_Å": 0.1, "largest_move_of_a_host_atom_Å": 0.84, "the_cell's_moment_μB": 0, "highest_filled_orbital": {"eV": 0.23, "percent_on_the_guest": 4}, "lowest_empty_orbital": {"eV": 5.11, "percent_on_the_guest": 3}}}}}, "structure": {"host": {"relaxed_in": "r²SCAN", "relaxed_by": "our DFT code", "cell": {"a": 11.845, "b": 3.271, "c": 5.736, "beta": 118.34}, "sites": [["Y", "2a", 0, 0, 0], ["Al", "2a", 0.2359, 0, 0.8852], ["Al", "2a", 0.4979, 0, 0.4855], ["Al", "2a", 0.7508, 0, 0.414], ["N", "2a", 0.053, 0, 0.6809], ["N", "2a", 0.3036, 0, 0.2896], ["N", "2a", 0.5731, 0, 0.2669], ["N", "2a", 0.7878, 0, 0.784]], "starting_structure": "an ordered model of a disordered alloy, made by putting other elements into a structure from the Materials Project or the Crystallography Open Database and relaxing it with the learned potential PET-OMat"}, "defect_in_r²SCAN": {"supercell_vectors_Å": [[0.0, -9.812, 0.0], [9.133, 0.0, 5.029], [-8.634, -4.906, 5.067]], "the_16_nearest_atoms_from_the_guest_by_charge_Å": {"0": [["N", 1.36, -1.98, -0.63], ["N", 1.37, 1.98, -0.63], ["N", -0.1, 0.0, 2.59], ["N", -2.23, 0.0, -1.48], ["Y", -3.23, 0.0, 0.48], ["Al", -1.79, 1.68, -2.22], ["Al", -1.79, -1.69, -2.22], ["Al", 0.19, -3.31, -0.15], ["Al", 0.19, 3.31, -0.15], ["Al", -1.12, 1.68, 2.73], ["Al", -1.12, -1.68, 2.73], ["Al", 1.69, -1.71, -2.43], ["Al", 1.69, 1.72, -2.43], ["N", -0.11, 1.62, -3.06], ["N", -0.11, -1.62, -3.06], ["Y", 3.17, 1.67, 0.56]], "-1": [["N", 1.35, -2.02, -0.58], ["N", 1.35, 2.03, -0.58], ["N", -0.17, 0.01, 2.61], ["N", -2.25, 0.01, -1.47], ["Y", -3.16, 0.01, 0.54], ["Al", -1.83, -1.68, -2.17], ["Al", -1.83, 1.7, -2.17], ["Al", 0.14, -3.31, -0.06], ["Al", 0.15, 3.32, -0.06], ["Al", 1.64, -1.74, -2.39], ["Al", 1.64, 1.75, -2.39], ["Al", -1.15, -1.59, 2.79], ["Al", -1.15, 1.62, 2.79], ["N", -0.16, -1.64, -3.02], ["N", -0.16, 1.66, -3.02], ["Al", 1.65, 0.01, 3.17]]}}}, "notes": {"on all the methods": ["Charges from +1 to −1 were calculated, in a supercell of 72 atoms whose images lie 9.8 Å apart. There, at one mean-value k-point, away from Γ, VASP relaxed 73 defect structures with PBEsol, and then, with r²SCAN, the best at each charge that the defect held. A relaxation stops, often at its first step in the second functional, once it is predicted to gain under 4 meV more in the first or 8 meV in the second (16 after its first step), and that gain is counted. One that runs out of steps may have up to 50 meV left. The size correction (after Kumagai and Oba) uses a static permittivity of 9.7 to 11.6 by axis. Of the structures in PBEsol, 8 began from random distortions on the reported site, at charges of 0 and −1. Where PBEsol left other forms near the best there, the lowest few were relaxed in r²SCAN too. Last, two in PBEsol began from the best structure of a nearby charge. That stage found no clearly lower state that is counted. Each of three sites of Al had its own search through the charges. The numbers here are for the site Al1, on which the defect costs least in r²SCAN, to within 0.05 eV, at a charge of 0.", "The levels on the other sites are only for information, and are from r²SCAN's energies in the first supercell, counted from HSE06's valence-band top. On Al3 it costs 1.11 eV more in mid-gap, and has (0/−1) at 1.22 eV. On Al2 it costs 1.49 eV more in mid-gap, and has (0/−1) at 0.98 eV.", "Only the nearest neighbours are listed, so longer bonds may be left out.", "An element's sites are numbered in the order in which the structure lists them.", "Every value leaves out spin–orbit coupling, which in r²SCAN hardly changes the host's gap.", "The host was relaxed with its symmetry kept. On a coarser k-mesh that both codes took, VASP's gap with the supercell's PAW files differs from our DFT code's in HSE06 by −0.021 eV (−0.6%), and in DD-RSH-CAM by −0.032 eV (−0.8%).", "DD-RSH-CAM's share of exact exchange comes from the electronic permittivity in r²SCAN, and wasn't made self-consistent. Fitted to the screening in the random-phase approximation on r²SCAN's bands, its inverse range is 1.39 Å⁻¹.", "The search can still miss a lower structure. In 91 settled defects of a random sample, twelve further random starting structures at each charge that they held lowered the least energy at some Fermi level by over 0.1 eV in 11, in r²SCAN's first supercell. The median of those falls was 0.4 eV (17% of the gap), and the largest 1.9 eV. Counting unstable charges too, 27 of 424 states fell by over 0.1 eV. This record's values include no such further random structures.", "To scale any error here, 0.1 eV is 2.7% of this crystal's gap in HSE06. The tests and other runs of ours that the methods' notes cite mostly used earlier builds of the programs."], "on r²SCAN": ["Aligned by the mean electrostatic potential, HSE06's valence-band top lies 0.67 eV below r²SCAN's, and its conduction-band bottom 0.05 eV above r²SCAN's, whose gap is 2.99 eV with the supercell's settings. Unless it is said below, a deep level stays put while those edges move, so its depth changes by that edge's shift.", "With r²SCAN, VASP also relaxed the states that are stable or nearly so in a larger supercell, of 144 atoms whose images lie 12.4 Å apart, and corrected them likewise. That changed their energies by −0.13 eV at 0 with the hole trapped, −0.15 eV at 0 with the hole trapped in another way and −0.28 eV at −1. The results include those changes, while the structures are the first cell's. Any other charge takes the change of the nearest one that was repeated without a trapped carrier. Counting from the valence-band top, the first cell alone gave (0/−1) at 0.85 eV. A still larger cell might move (0/−1) and the formation energy by up to as much again, either way.", "At the level (0/−1) the hole is localised on a single N (one with 3 Al and 1 Ba neighbours). Its energy is taken from the orbital that it empties, in the distorted cell with that orbital filled, since r²SCAN would spread it out, and moves with the valence-band top from r²SCAN to HSE06. It isn't known whether the defect can turn positive, since no starting structure put a second hole into the first one's distortion.", "At a charge of −1, it has 4 N at 2.50 to 2.69 Å, where Al had 4 N at 1.91 to 2.06 Å, and one N atom has moved 0.9 Å away from the defect's site. At a charge of 0 the defect has the localised hole. 64% of its orbital is on one N, with 8% on one Ba nearby. The N's 3 bonds to Al, of 1.90 Å, lengthen by between 0.08 and 0.14 Å, and its bond to Ba, of 2.62 Å, shortens by 0.02 Å.", "These energies put the crystal 276 meV per atom above its competing phases of other formulas, so it is taken as level with them, which narrows the chemical potentials' range or fixes them.", "At a charge of 0 the defect can capture an electron from the conduction-band bottom, which frees 3.02 eV. The atoms then move, by 2.2 amu^½ Å in mass-weighted distance, and give 0.63 eV to phonons, so the emission peaks at 2.39 eV. That relaxation includes its change of −0.05 eV from the first supercell to the larger one in r²SCAN, since that cell changed the two charges' energies unequally. Of the first supercell's 0.68 eV, 0.22 eV is the correction for the cell's size, mostly for the ions' polarisation beyond it. The motion and its forces are only those within the cell. By the forces that set off that motion, the phonons' mean energy is 63 meV, and so the Huang–Rhys factor is 9.9. That makes the band 0.47 eV wide at half its height in the cold, and 0.51 eV at 300 K. The two states' parabolas cross 2.3 eV up, which is the classical barrier to capture without light. Any error in HSE06's gap passes into these energies. Stiff modes rule the phonons' mean energy, so the Huang–Rhys factor is a lower bound. In our tests of an earlier version of this method in GaN, emission peaks were 0.15 to 0.9 eV too low, or 4 to 26% of its gap.", "By this method a hole also traps itself in the perfect crystal, by perhaps 0.18 eV, so no more than the rest of its depth binds it to the defect.", "With the Fermi level at the valence-band top, the formation energy is 3.93 eV at a charge of +1. By these runs that charge is never stable, and in a larger cell the defect may not keep it.", "N₂ is taken as no richer than at 1000 K and 1 bar, and all else is at 0 K. With the Fermi level less than 0.69 eV below the conduction-band bottom its energy is below zero, so it would form until it had pushed the Fermi level back. No growth is in equilibrium with so unstable a crystal. ", "The supercell's shape and volume were held, and the strain around this Ba reaches its images, so the formation energies may be too high or too low.", "HSE06 often makes so wide a gap too narrow, by a few tenths of an eV or, in the widest, by over 2 eV, so levels may lie further from one edge or both than is given, and one just inside the true gap may be missed. The edges' error also passes into the formation energies of charged states, and of those with a shallow or localised carrier.", "The chemical potentials rest on energies at 0 K in r²SCAN, by our DFT code, of the elements, the host and any competing phases, each relaxed within its symmetry and searched for lower magnetic states in small cells. Those phases were picked from lists of known and predicted crystals by earlier calculations and learned potentials' estimates, so one may have been missed. Unmeasured cells that seem to be only the host with a little of the guest weren't counted."], "on HSE06": ["Our DFT code then relaxed the perfect cell and five of the defect's structures in HSE06, on the same lattice. The perfect cell's atoms moved by up to 0.01 Å, which gained 0.02 eV, and the defect's structures were given the same moves beforehand. The valence-band top and the gap of 3.73 eV are HSE06's by our DFT code for the crystal's own cell, whose atoms were relaxed likewise, but on a k-mesh and with its symmetry kept. That widened the gap by 0.02 eV.", "At each structure's end our DFT code searched for a lower electronic state, with the net spin free. The atoms were held in that search, so it can miss a state that is lower only once they have moved. For the states that count it found none more than 0.03 eV lower.", "At a charge of +1 the defect was also relaxed from this hybrid's state at a charge of 0, with a further hole put on another N nearby, which gave the state that counts, whose gain on relaxing is from there. It takes the larger supercell's change at 0, whatever is said of its own charge.", "With r²SCAN, VASP also relaxed the states that are stable or nearly so in a larger supercell, of 144 atoms whose images lie 12.4 Å apart, and corrected them likewise. That changed their energies by −0.13 eV at 0 and −0.28 eV at −1. HSE06 wasn't run in that cell, and its energies at those charges are given the same changes. A still larger cell might move a level by up to as much again, either way. Any other charge takes the change of the nearest one that was repeated without a trapped carrier. Where its own hole is spread and not trapped, that state takes the change of the one without it.", "As the Fermi level rises through the gap, the defect's charge goes from +1 to 0, then −1. (+1/0) lies 0.37 eV above the valence-band top and 3.36 eV below the conduction-band bottom. (0/−1) lies 0.63 eV above the valence-band top and 3.10 eV below the conduction-band bottom.", "Counting from the valence-band top, the study from r²SCAN's energies, in HSE06's gap of 3.71 eV on r²SCAN's structure, has (0/−1) at 0.69 eV. That study's energy at a charge of 0 isn't plain r²SCAN's, whose self-interaction tends to spread a carrier. The trapped hole's energy is taken from its orbital, as calculated in the same structure without that carrier.", "At a charge of −1, it has 4 N at 2.48 to 2.66 Å, where Al had 4 N at 1.91 to 2.07 Å, and one N atom has moved 0.9 Å away from the defect's site. At a charge of 0, with one unpaired electron and 69% of the atoms' spin on one N, it has 4 N at 2.48 to 2.66 Å, where Al had 4 N at 1.91 to 2.07 Å, and one N atom has moved 0.9 Å away from the defect's site. At a charge of +1, with two unpaired electrons and 65% of the atoms' spin on two N, it has 4 N at 2.46 to 2.64 Å, where Al had 4 N at 1.91 to 2.07 Å, and one N atom has moved 0.8 Å away from the defect's site.", "The defect's own relaxation in HSE06 gained 0.69 eV at +1, 0.02 eV at 0 and 0.03 eV at −1. With self-interaction taken out, the study in r²SCAN traps a hole 0.69 eV from the valence-band top, at a charge of 0. Methods can differ by half an eV or more on such a carrier, even on one structure.", "At a charge of 0 the defect can capture an electron from the conduction-band bottom, which frees 3.10 eV. The atoms then move, by 2.3 amu^½ Å in mass-weighted distance, and give 0.79 eV to phonons, so the emission peaks at 2.32 eV. Of that relaxation, 0.20 eV is the correction for the cell's size, mostly for the ions' polarisation beyond it. The motion and its forces are only those within the cell. By the forces that set off that motion, the phonons' mean energy is 63 meV, and so the Huang–Rhys factor is 12. That makes the band 0.53 eV wide at half its height in the cold, and 0.57 eV at 300 K. The two states' parabolas cross 1.7 eV up, which is the classical barrier to capture without light. Any error in HSE06's gap passes into these energies. Stiff modes rule the phonons' mean energy, so the Huang–Rhys factor is a lower bound. This hybrid's light, as it's calculated here, wasn't checked against measurement.", "In the study in r²SCAN, the last hole at a charge of +1 is bound hardly more deeply, if at all, than one that traps itself in the perfect crystal, which gains perhaps 0.18 eV with its self-interaction avoided. So it may belong or pass to the host, and that charge may not be stable. HSE06 often makes so wide a gap too narrow, by a few tenths of an eV or, in the widest, by over 2 eV, so levels may lie further from one edge or both than is given, and one just inside the true gap may be missed.", "The search can miss holes that are trapped on separate anions, and the hybrid was given a further start for them only where its notes say so, on one choice of atoms. So a state with several holes may lie lower than any here, by some tenths of an eV or more, which would move or add levels on the valence band's side.", "A further hole began with its spin parallel to the others. "], "on DD-RSH-CAM": ["Our DFT code then relaxed the perfect cell and five of the defect's structures in DD-RSH-CAM, on the same lattice. The perfect cell's atoms moved by up to 0.01 Å, which gained 0.03 eV, and the defect's structures were given the same moves beforehand. The valence-band top and the gap of 4.26 eV are DD-RSH-CAM's by our DFT code for the crystal's own cell, whose atoms were relaxed likewise, but on a k-mesh and with its symmetry kept. That widened the gap by 0.04 eV. DD-RSH-CAM's share of exact exchange falls from 100% at short range to 20% at long range, which is the inverse of the crystal's electronic permittivity, and is half way between at 0.3 Å.", "At each structure's end our DFT code searched for a lower electronic state, with the net spin free. The atoms were held in that search, so it can miss a state that is lower only once they have moved. For the states that count it found none more than 0.03 eV lower.", "At a charge of +1 the defect was also relaxed from this hybrid's state at a charge of 0, with a further hole put on another N nearby, which gave the state that counts, whose gain on relaxing is from there. It takes the larger supercell's change at 0, whatever is said of its own charge.", "With r²SCAN, VASP also relaxed the states that are stable or nearly so in a larger supercell, of 144 atoms whose images lie 12.4 Å apart, and corrected them likewise. That changed their energies by −0.13 eV at 0 and −0.28 eV at −1. DD-RSH-CAM wasn't run in that cell, and its energies at those charges are given the same changes. A still larger cell might move a level by up to as much again, either way. Any other charge takes the change of the nearest one that was repeated without a trapped carrier. Where its own hole is spread and not trapped, that state takes the change of the one without it.", "As the Fermi level rises through the gap, the defect's charge goes from +1 to 0, then −1. (+1/0) lies 0.91 eV above the valence-band top and 3.35 eV below the conduction-band bottom. (0/−1) lies 1.20 eV above the valence-band top and 3.05 eV below the conduction-band bottom.", "Counting from the valence-band top, the study from r²SCAN's energies, in HSE06's gap of 3.7 eV, has (0/−1) at 0.69 eV. That puts (0/−1) 3.02 eV below HSE06's conduction-band bottom. That study's energy at a charge of 0 isn't plain r²SCAN's, whose self-interaction tends to spread a carrier. The trapped hole's energy is taken from its orbital, as calculated in the same structure without that carrier.", "At a charge of −1, it has 4 N at 2.48 to 2.66 Å, where Al had 4 N at 1.91 to 2.07 Å, and one N atom has moved 0.8 Å away from the defect's site. At a charge of 0, with one unpaired electron and 73% of the atoms' spin on one N, it has 4 N at 2.48 to 2.65 Å, where Al had 4 N at 1.91 to 2.07 Å, and one N atom has moved 0.9 Å away from the defect's site. At a charge of +1, with two unpaired electrons and 70% of the atoms' spin on two N, it has 4 N at 2.46 to 2.64 Å, where Al had 4 N at 1.91 to 2.07 Å, and one N atom has moved 0.8 Å away from the defect's site.", "The defect's own relaxation in DD-RSH-CAM gained 0.68 eV at +1, 0.03 eV at 0 and 0.04 eV at −1. With self-interaction taken out, the study in r²SCAN traps a hole 0.69 eV from the valence-band top, at a charge of 0. Methods can differ by half an eV or more on such a carrier, even on one structure.", "At a charge of 0 the defect can capture an electron from the conduction-band bottom, which frees 3.05 eV. The atoms then move, by 2.2 amu^½ Å in mass-weighted distance, and give 0.85 eV to phonons, so the emission peaks at 2.20 eV. Of that relaxation, 0.20 eV is the correction for the cell's size, mostly for the ions' polarisation beyond it. The motion and its forces are only those within the cell. By the forces that set off that motion, the phonons' mean energy is 63 meV, and so the Huang–Rhys factor is 14. That makes the band 0.55 eV wide at half its height in the cold, and 0.60 eV at 300 K. The two states' parabolas cross 1.4 eV up, which is the classical barrier to capture without light. Any error in DD-RSH-CAM's gap passes into these energies. Stiff modes rule the phonons' mean energy, so the Huang–Rhys factor is a lower bound. This hybrid's light, as it's calculated here, wasn't checked against measurement.", "In the study in r²SCAN, the last hole at a charge of +1 is bound hardly more deeply, if at all, than one that traps itself in the perfect crystal, which gains perhaps 0.18 eV with its self-interaction avoided. So it may belong or pass to the host, and that charge may not be stable.", "The search can miss holes that are trapped on separate anions, and the hybrid was given a further start for them only where its notes say so, on one choice of atoms. So a state with several holes may lie lower than any here, by some tenths of an eV or more, which would move or add levels on the valence band's side.", "A further hole began with its spin parallel to the others. "]}, "run_times": ["HSE06 single point, with a search for lower states, in our DFT code, 2 runs (72 atoms): 175 to 233 s each on 8 vCPUs (AMD EPYC, Intel Xeon).", "HSE06 relaxation, with a search for lower states, in our DFT code, 6 runs (72 atoms): 117 to 1,566 s each on 8 vCPUs (AMD EPYC, Intel Xeon).", "HSE06 band edges of the host in our DFT code (8 atoms): 15 s on 16 vCPUs (AMD EPYC).", "HSE06 relaxation of the host's own cell in our DFT code (8 atoms): 34 s on 8 vCPUs (AMD EPYC).", "HSE06 band edges of the host in our DFT code (8 atoms): 35 s on 8 vCPUs (Intel Xeon).", "DD-RSH-CAM single point, with a search for lower states, in our DFT code, 2 runs (72 atoms): 101 to 261 s each on 8 vCPUs (AMD EPYC).", "DD-RSH-CAM relaxation, with a search for lower states, in our DFT code, 6 runs (72 atoms): 179 to 3,087 s each on 8 vCPUs (AMD EPYC, Intel Xeon).", "DD-RSH-CAM band edges of the host in our DFT code (8 atoms): 25 s on 16 vCPUs (AMD EPYC).", "DD-RSH-CAM relaxation of the host's own cell in our DFT code (8 atoms): 42 s on 8 vCPUs (AMD EPYC).", "DD-RSH-CAM band edges of the host in our DFT code (8 atoms): 39 s on 8 vCPUs (AMD EPYC).", "HSE06 single point of a reference in our DFT code, 2 runs (1 atoms): 12 to 30 s each on 8 vCPUs (AMD EPYC).", "r²SCAN single point, with a search for lower states, in our DFT code, 3 runs (72 atoms): 29 to 50 s each on 8 vCPUs (AMD EPYC).", "r²SCAN single point of a reference in our DFT code, 2 runs (1 atoms): 3 to 4 s each on 8 vCPUs (AMD EPYC)."]}